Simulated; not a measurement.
{"formula": "Ag3InAl2Se6", "space_group": "I-4", "property": "Seebeck coefficient against doping and temperature", "of": {"carriers": "electrons"}, "method": {"name": "Boltzmann equation at a constant relaxation time, on r²SCAN's bands with spin–orbit coupling and without rVV10", "program": "The DFT code and BoltzTraP2 26.3.1", "known_error": "In our only tests with gaps over 1 eV in r²SCAN, on three oxides and TiCoSb, whose gaps reach 2.2 eV, it fell short of all 14 measured coefficients, typically by a third. Our checks add no k-points between the lines that a note describes, so a value can occasionally be off by several times what they show, above all where many bands cross near an edge, as in a supercell."}, "notes": ["Each mass is that of one parabolic band with as many electrons and the same conductivity or Seebeck coefficient.", "The values without an axis are for grains of all orientations side by side.", "While one sign of carrier conducts, the coefficient depends on how the relaxation time changes with energy, and not on its length. The second set of values has scattering in proportion to the density of states, which in doped crystals missed measurements by more, nearly always falling short, and sometimes had the wrong sign.", "The highest power factor is sought among the dopings of 10¹⁷ to 10²¹ per cm³ that give the coefficient the carriers' own sign, and leave the Fermi level within 0.5 eV of the gap.", "Doping only moves the Fermi level in the static crystal's bands, which is crude at 10²¹ per cm³. Phonon drag and polarons are left out, and whether the crystal can be so doped or so heated isn't calculated.", "The remaining notes are on the crystal's structure and ground state.", "r²SCAN+rVV10 puts Cu's and Ag's filled d levels too high, so such a compound's gap is typically 0.6 to 1.1 eV too narrow, and can close."], "caution": "Some of these results are doubtful; see the notes after them.", "values": {"net_doping_per_cm3": [1e+18, 1e+19, 1e+20, 1e+21], "seebeck_coefficient_microvolt_per_K": {"300 K": [-251, -93, -25, null], "600 K": [-343, -162, -47, null], "900 K": [-399, -210, -68, null]}, "seebeck_coefficient_with_scattering_by_density_of_states_microvolt_per_K": {"300 K": [-203, -56, -2, null], "600 K": [-286, -109, -6, null], "900 K": [-337, -150, -15, null]}, "seebeck_coefficient_by_axis_microvolt_per_K": {"a": {"300 K": [-252, -93, -26, null], "600 K": [-343, -162, -52, null], "900 K": [-401, -213, -78, null]}, "c": {"300 K": [-251, -93, -22, null], "600 K": [-341, -160, -36, null], "900 K": [-394, -205, -48, null]}}, "conductivity_over_relaxation_time_1e18_per_ohm_m_s": {"300 K": [0.18, 1.6, 11, null], "600 K": [0.16, 1.5, 11, null], "900 K": [0.15, 1.4, 10, null]}, "conductivity_over_relaxation_time_by_axis_1e18_per_ohm_m_s": {"a": {"300 K": [0.17, 1.6, 11, null], "600 K": [0.16, 1.5, 11, null], "900 K": [0.15, 1.4, 10, null]}, "c": {"300 K": [0.18, 1.7, 11, null], "600 K": [0.17, 1.6, 10, null], "900 K": [0.15, 1.4, 9.2, null]}}, "undoped_seebeck_coefficient_microvolt_per_K": {"600 K": -863, "900 K": -600}, "undoped_seebeck_coefficient_with_scattering_by_density_of_states_microvolt_per_K": {"600 K": -1018, "900 K": -658}, "undoped_seebeck_coefficient_by_axis_microvolt_per_K": {"a": {"600 K": -855, "900 K": -591}, "c": {"600 K": -879, "900 K": -618}}, "undoped_conductivity_over_relaxation_time_1e18_per_ohm_m_s": {"600 K": 3.3e-05, "900 K": 0.0036}, "undoped_conductivity_over_relaxation_time_by_axis_1e18_per_ohm_m_s": {"a": {"600 K": 3.3e-05, "900 K": 0.0036}, "c": {"600 K": 3.4e-05, "900 K": 0.0037}}, "undoped_carriers_of_each_sign_per_cm3": {"600 K": 180000000000000.0, "900 K": 2.3e+16}, "fermi_level_above_the_conduction_band_bottom_eV": {"300 K": [0.0, 0.1, 0.4, null], "600 K": [-0.07, 0.08, 0.39, null], "900 K": [-0.17, 0.04, 0.37, null]}, "conductivity_mass_in_electron_masses": {"300 K": [0.16, 0.17, 0.26, null], "600 K": [0.17, 0.18, 0.27, null], "900 K": [0.19, 0.2, 0.28, null]}, "seebeck_mass_in_electron_masses": {"300 K": [0.15, 0.15, 0.18, null], "600 K": [0.15, 0.16, 0.17, null], "900 K": [0.16, 0.16, 0.17, null]}, "highest_power_factor_over_relaxation_time_1e10_W_per_m_K2_s": {"300 K": 1.5, "600 K": 4.0, "900 K": 6.9}, "doping_at_that_power_factor_per_cm3": {"300 K": 5e+18, "600 K": 1e+19, "900 K": 2e+19}, "seebeck_coefficient_at_that_power_factor_microvolt_per_K": {"300 K": -135, "600 K": -139, "900 K": -148}, "gap_of_these_bands_eV": 1.24}, "structure": {"cell": {"a": 6.024, "c": 33.53}, "sites": [["Ag", "2a", 0, 0, 0], ["Ag", "2c", 0, 0.5, 0.25], ["Ag", "4e", 0, 0, 0.3365], ["Ag", "4f", 0, 0.5, 0.5792], ["In", "4e", 0, 0, 0.166], ["Al", "2b", 0, 0, 0.5], ["Al", "2d", 0, 0.5, 0.75], ["Al", "4f", 0, 0.5, 0.0804], ["Se", "8g", 0.2134, 0.2517, 0.4601], ["Se", "8g", 0.2269, 0.2609, 0.12], ["Se", "8g", 0.2319, 0.2677, 0.7902]], "relaxed_in": "r²SCAN+rVV10", "starting_structure": "a guess, made by putting other elements into another crystal's structure, and relaxing or resizing it with learned potentials"}, "ground_state": {"method": "r²SCAN+rVV10", "program": "dft", "energy_above_hull_meV_per_atom": 1, "magnetic_order": "none"}, "notes_on_the_results": {"notes": ["The bands have a gap of 1.24 eV, against a gap of 1.28 eV without spin–orbit coupling.", "The sums count the calculated bands' states within 1.2 eV of the band edges, with BoltzTraP2's limit on the Fermi function's argument (fd._FD_XMAX) set to 60. For the second set, our script finds the mean squared velocity at each energy in bins of 0.005 meV, on up to eight randomly shifted k-meshes.", "BoltzTraP2 interpolated the bands from 306 k-points that symmetry leaves distinct, and misses further points near the edges by about 4 meV. The crystal's lattice planes lie up to 16.8 Å apart, so each k-point near a band edge was put on a line of 16 across the zone, at right angles to those planes. As a check, the sums were repeated with lines of half as many, and with a Fourier series that is smoother from one line to the next, each time with other random shifts. That changes the given tables of Seebeck coefficients and conductivities by 3% or less, with a coefficient's size taken as at least 86 μV/K and at most 500.", "The undoped values hang on the gap, and the coefficient above all on the assumption that electrons and holes have the same relaxation time. At 600 and 900 K they hold only for a perfect crystal, since a real one's defects can outnumber so few carriers. At 300 K so few carriers cross the gap that they aren't given.", "A null Seebeck coefficient at one doping is where the Fermi level would lie over 0.5 eV beyond the gap, which wasn't calculated."]}, "run_times": {"this_property": ["r²SCAN single point (24 atoms, 25 k-points): 26 s on 4 vCPUs (AMD EPYC).", "r²SCAN single point (24 atoms, 72 k-points): 22 s on 16 vCPUs (AMD EPYC).", "r²SCAN single point with band energies, 2 runs (24 atoms, 25 k-points): 26 s (bands at 13 k-points) and 31 s (bands at 32 k-points) on 16 vCPUs (AMD EPYC).", "r²SCAN+SOC single point with band energies, 4 runs (24 atoms, 25 k-points): from 41 s (bands at 3 k-points) to 4.3 min (bands at 55 k-points) on 16 vCPUs (Intel Xeon), summing to 8.4 min.", "r²SCAN+SOC single point with band energies, 2 runs (24 atoms, 25 k-points): 5.5 min (bands at 117 k-points) and 14 min (bands at 116 k-points) on 16 vCPUs (Intel Xeon).", "BoltzTraP2, band interpolation and Boltzmann transport, 3 runs (24 atoms, 28 bands): from 25 s (306 irreducible k-points) to 35 s (171 irreducible k-points) on 4 vCPUs (AMD EPYC), summing to 91 s.", "Together these used 8.0 vCPU-hours."]}}